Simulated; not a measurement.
{"formula": "NaCuBr4", "space_group": "P2_1/c", "property": "band gap", "method": {"name": "HSE06, without phonons or spin–orbit coupling, but for the values that name the coupling", "program": "dft", "known_error": "In our tests on 80 compounds of Cu or Ag, HSE06 missed the measured gap by 0.35 eV on average, and was usually too narrow."}, "notes": ["HSE06's band edges were sought on its k-mesh, at points where the ground state's bands lie at or near their edges, and where its own levels pointed to a narrower gap. So a place that symmetry doesn't fix is usually taken from those bands, and is only rough.", "Coordinates of k are in the reciprocal axes of the conventional cell."], "structure": {"cell": {"a": 6.859, "b": 4.154, "c": 12.874, "beta": 119.04}, "sites": [["Na", "2a", 0, 0, 0], ["Cu", "2d", 0.5, 0, 0.5], ["Br", "4e", 0.2153, 0.1745, 0.858], ["Br", "4e", 0.3298, 0.0077, 0.6184]], "relaxed_in": "r²SCAN+rVV10", "starting_structure": "a calculated one from the Alexandria database"}, "values": {"band_gap_eV": 0.94, "gap_type": "indirect", "valence_top_at": "near k = (0.5, 0.1, 0)", "conduction_bottom_at": "zone-boundary point k = (0.5, 0, 0)", "least_direct_gap_eV": 0.99, "least_direct_gap_at": "zone-boundary point k = (0.5, 0, 0)", "band_gap_with_spin_orbit_eV": 0.93}, "ground_state": {"method": "r²SCAN+rVV10", "program": "dft", "energy_above_hull_meV_per_atom": 64, "band_gap_eV": 0.31, "magnetic_order": "none"}, "notes_on_the_results": {"notes": ["At their nearest, the two edges' k-points lie 0.15 Å⁻¹ apart.", "The gap with spin–orbit coupling is HSE06's, less the 0.01 eV that the coupling takes from the gap in r²SCAN on this structure."]}, "run_times": {"this_property": ["HSE06 single point with band energies (12 atoms, 70 k-points, bands at 7 k-points): 55 s on 16 vCPUs (Intel Xeon).", "HSE06 single point (12 atoms, 70 k-points): 33 s on 16 vCPUs (Intel Xeon).", "r²SCAN single point, 2 runs (12 atoms): 13 s (30 k-points) and 24 s (120 k-points) on 4 vCPUs (Intel Xeon).", "r²SCAN single point with band energies, 2 runs (12 atoms, 72 k-points): 9 s (bands at 33 k-points) and 18 s (bands at 148 k-points) on 16 vCPUs (Intel Xeon).", "r²SCAN single point with band energies (12 atoms, 72 k-points, bands at 27 k-points): 28 s on 4 vCPUs (Intel Xeon).", "r²SCAN+SOC single point with band energies (12 atoms, 48 k-points, with a search for the band edges over many further k-points): 18 s on 16 vCPUs (Intel Xeon).", "Together these used 40 vCPU-minutes.", "Of these, the runs added for a study of the band edges with spin–orbit coupling (methods run: r²SCAN, r²SCAN+SOC) used 16 vCPU-minutes.", "A calculation may also rest on runs that weren't added for it."]}}